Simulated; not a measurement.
{"formula": "La2Ni9Al", "space_group": "Cmmm", "property": "Bader charges", "method": {"name": "r²SCAN, with Bader's analysis of the density", "program": "our DFT code", "known_error": "In our tests on over 100 crystals, our DFT code's and VASP's mean charges of an element differed by 0.01 e in the median, and by about 0.3 e at most, in perchlorates, where our DFT code's match a calculation with all the electrons."}, "notes": ["Sites are numbered by element in the order of the structure's list, and are given only where an element's atoms differ by 0.05 e or more.", "A Bader charge is not an oxidation state: in a salt it's usually smaller, and in an alloy it also counts how the atoms share the space.", "Our own script averages the atoms' charges, and gives any maximum of the density on a bond between two like atoms of a non-metal or metalloid to those atoms.", "Electrons between the atoms, as in an electride, count as an atom's unless the density has a maximum there."], "caution": "The crystal's structure or ground state is in some doubt; see the notes after the results.", "values": {"mean_charges_e": {"La": 1.42, "Ni": -0.5, "Al": 1.64}, "charges_of_unlike_sites_e": {"Ni1": -0.3, "Ni2": -0.33, "Ni3": -0.69, "Ni4": -0.53}, "mean_basin_volumes_Å3": {"La": 19.4, "Ni": 13.9, "Al": 7.7}}, "structure": {"cell": {"a": 5.027, "b": 8.545, "c": 7.983}, "sites": [["La", "4k", 0, 0, 0.2355], ["Ni", "2b", 0.5, 0, 0], ["Ni", "4e", 0.25, 0.25, 0], ["Ni", "4f", 0.25, 0.25, 0.5], ["Ni", "8n", 0, 0.331, 0.2495], ["Al", "2c", 0.5, 0, 0.5]], "relaxed_in": "r²SCAN", "starting_structure": "a calculated one from the Materials Project"}, "ground_state": {"method": "r²SCAN", "program": "our DFT code", "energy_above_hull_meV_per_atom": 4, "magnetic_order": "ferromagnetic"}, "notes_on_the_results": {"notes": ["The remaining notes are on the crystal's structure and ground state.", "DFT often gives a metal weak moments that the real one lacks, so this one's may not be real."]}, "run_times": {"this_property": ["Our DFT code, r²SCAN single point with Bader charges (12 atoms, 480 k-points, spin-polarised): 50 s on 16 vCPUs (AMD EPYC)."]}}